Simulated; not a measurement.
{"formula": "Ca2MgAu2", "space_group": "C2/m", "property": "Mössbauer parameters", "of": {"nucleus": "197Au"}, "method": {"name": "r²SCAN", "program": "dft", "known_error": "Those of linear gold(I) were 11 to 38% too small, and those of square-planar gold(III) up to 1.9 mm/s off, most of all where the measured one is near zero."}, "notes": ["Spin–orbit coupling is left out, which can move the gradients at and beside Au. In our tests it moved some heavy elements' by next to nothing, and Bi's in Bi₂Se₃ by over half.", "The line was fitted to shifts from −1.47 to +2.45 mm/s, so one outside that range may be further off."], "values": {"sites": {"Au1": {"isomer_shift_mm_per_s": null, "quadrupole_splitting_mm_per_s": -1.62, "Vzz_1e21_V_per_m2": -15.1, "asymmetry": 0.31, "Vzz_axis": "towards a neighbouring Au"}, "Au2": {"isomer_shift_mm_per_s": null, "quadrupole_splitting_mm_per_s": 1.41, "Vzz_1e21_V_per_m2": 13.2, "asymmetry": 0.26, "Vzz_axis": "along b"}}}, "structure": {"cell": {"a": 12.14, "b": 4.29, "c": 10.95, "beta": 119.77}, "sites": [["Ca", "4i", 0.0175, 0, 0.1789], ["Ca", "4i", 0.1797, 0, 0.6037], ["Mg", "4i", 0.2855, 0, 0.1272], ["Au", "4i", 0.3658, 0, 0.9302], ["Au", "4i", 0.4819, 0, 0.6208]], "relaxed_in": "r²SCAN", "starting_structure": "a calculated one from the Alexandria database"}, "ground_state": {"method": "r²SCAN", "program": "dft", "energy_above_hull_meV_per_atom": 42, "magnetic_order": "none"}, "notes_on_the_results": {"notes": ["The parameters are for atoms at rest. Velocities are for the γ ray of 77.3 keV. The splitting has the sign of eQVzz, for the ground level's tabulated quadrupole moment Q of +547 mb (Stone, IAEA, INDC(NDS)-0833, 2021). A site's number counts its element's sites in the structure's order.", "At Au1 the isomer shift comes out as +6.31 mm/s.", "At Au2 the isomer shift comes out as +6.35 mm/s.", "By Löwdin's projections in the DFT code, Au1's d orbitals hold 9.76 electrons, and dxy + dx²−y² − (dxz + dyz)/2 − dz² is 0.00, with z along the axis of Vzz; Au2's d orbitals hold 9.74 electrons, and dxy + dx²−y² − (dxz + dyz)/2 − dz² is +0.01, with z along the axis of Vzz. These counts move charge from anions to cations, so they compare only between sites with like neighbours, and to about 0.03 electron. A positive imbalance makes Vzz more positive, but uneven p orbitals, which aren't counted, often outweigh it.", "The isomer shift is against a source in Pt, from the density at the nucleus by a straight line that is fitted to the measured shifts of 12 sites. It misses those by nearly a fifth of their range, so the shift isn't given as a value."]}, "run_times": {"this_property": ["r²SCAN single point with electric field gradients (10 atoms, 1,800 k-points): 1.8 min on 16 vCPUs (Intel Xeon).", "r²SCAN single point with electric field gradients on a coarser k-mesh as a check (10 atoms, 810 k-points): 2.0 min on 4 vCPUs (Intel Xeon).", "r²SCAN single point (10 atoms, 400 k-points): 21 s on 16 vCPUs (Intel Xeon).", "Together these used 43 vCPU-minutes."]}}